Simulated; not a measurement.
{"formula": "Tl2Ag2SnTe4", "space_group": "Fmm2", "property": "band gap", "method": {"name": "HSE06, without phonons or spin–orbit coupling, but for the values that name the coupling", "program": "dft", "known_error": "In our tests on 56 compounds of Tl, Pb or Bi, HSE06 without spin–orbit coupling missed the measured gap by 0.5 eV on average, and was usually too wide."}, "notes": ["HSE06's band edges were sought on its k-mesh, at points where the ground state's bands lie at or near their edges, and where its own levels pointed to a narrower gap. So a place that symmetry doesn't fix is usually taken from those bands, and is only rough.", "The change that spin–orbit coupling makes to the gap is from HSE06 made self-consistent with it.", "In our tests on 16 gaps under 4 eV, HSE06 with the coupling was 0.2 eV narrower than measured on average, and it can be 1 eV narrower in an ionic crystal.", "Coordinates of k are in the reciprocal axes of the conventional cell."], "values": {"band_gap_eV": 0.91, "gap_type": "indirect", "valence_top_at": "zone-boundary point k = (1, 1, 0)", "conduction_bottom_at": "near k = (1, 0, 0.24)", "least_direct_gap_eV": 1.1, "least_direct_gap_at": "near k = (0, 0, 0.86)", "band_gap_with_spin_orbit_eV": 0.76, "least_direct_gap_with_spin_orbit_eV": 0.86}, "structure": {"cell": {"a": 11.859, "b": 12.409, "c": 7.504}, "sites": [["Tl", "8b", 0.25, 0.25, 0], ["Ag", "8c", 0, 0.1136, 0.099], ["Sn", "4a", 0, 0, 0.5185], ["Te", "8c", 0, 0.1759, 0.7465], ["Te", "8d", 0.1819, 0, 0.2827]], "relaxed_in": "r²SCAN+rVV10", "starting_structure": "a calculated one, made by putting other elements into a structure from the Materials Project or the Crystallography Open Database and relaxing it with the learned potential PET-OMat"}, "ground_state": {"method": "r²SCAN+rVV10", "program": "dft", "energy_above_hull_meV_per_atom": 5, "band_gap_eV": 0.51, "band_gap_with_spin_orbit_eV": 0.42, "magnetic_order": "none"}, "notes_on_the_results": {"notes": ["The coupling changes the ground state's gap by at most a third, and on average narrows its direct gaps by under a third of the least one, so the bands are taken not to be inverted by it."]}, "run_times": {"this_property": ["HSE06 single point with band energies, 3 runs (9 atoms): from 24 s (3×3×3 k-mesh, bands at 9 k-points) to 37 s (4×4×4 k-mesh, bands at 5 k-points) on 16 vCPUs (Intel Xeon), summing to 87 s.", "HSE06 single point, 3 runs (9 atoms): from 8 s (3×3×3 k-mesh) to 29 s (45 k-points) on 16 vCPUs, summing to 48 s.", "HSE06+SOC single point with band energies (9 atoms, 45 k-points, bands at 4 k-points): 5.3 min on 32 vCPUs (Intel Xeon).", "Together these used 3.4 vCPU-hours."]}}